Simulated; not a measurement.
{"formula": "Zr2Cu3Zn9", "space_group": "Cmcm", "property": "orbital make-up of the electronic states", "method": {"name": "r²SCAN, with Löwdin's projections of the states", "program": "our DFT code", "known_error": "In our tests on 61 crystals, our DFT code and VASP agreed within 0.05 eV on a centre and 1 point on a share nine times in ten, but another choice of orbitals often changes a share by 10 to 60% of itself, and typically moves a centre by 0.1 eV, or by 0.3 for an early metal's d and 0.7 for a metal's p."}, "notes": ["Our DFT code projects the states on free atoms' orbitals, made orthogonal by Löwdin's method, and our own script averages over energy, so counts and shares are approximate.", "A shell's centre is the mean energy of the middle 80% of its filled states, over all its element's atoms, and its marks are the means around their 10% and 90% points. Its count includes its share of the bonds, so a formally empty shell has one too.", "In our tests against measurement (in arXiv:1505.05245 and arXiv:2007.11150), r²SCAN put the d states of Zn and Cd 1.6 to 3.2 eV too high.", "Energies are from the Fermi level, and states are counted down to −12 eV, or −17 for Zr 4d and Zn 3d. A shell may have gaps between its marks, so its centre is a mean and needn't be a level. Weight in a distant band can pull a mark far out, and the centre too.", "Densities of states are of both spins, and are converged to about 5%, except beside narrow peaks and in dips. Those at the Fermi level are averaged over about 0.1 eV, so beside a steep edge they take in its tail."], "caution": "Some of these results are doubtful; see the notes after them.", "values": {"filled_shells": {"Zr 4d": {"electrons_per_atom": 3.8, "centre_eV": -1.89, "lower_mark_eV": -5.9, "upper_mark_eV": -0.2}, "Cu 3d": {"electrons_per_atom": 9.8, "centre_eV": -3.4, "lower_mark_eV": -4.4, "upper_mark_eV": -2.6}, "Zn 3d": {"electrons_per_atom": 10.0, "centre_eV": -7.53, "lower_mark_eV": -8.1, "upper_mark_eV": -7.0}}, "states_at_the_fermi_level_per_eV_per_atom": 0.44, "mean_states_per_eV_per_atom_in_ranges_from_the_fermi_level": {"−1.5 to 0 eV": 0.45, "−0.3 to 0 eV": 0.44, "0 to 0.3 eV": 0.37, "0 to 1.5 eV": 0.33}, "shares_at_the_fermi_level_percent": {"Zr 4d": 50, "Cu 3d": 4, "Zn 3d": 2, "the rest": 43}, "states_at_the_fermi_level_per_eV_per_atom_of_its_element": {"Zr 4d": 1.54, "Cu 3d": 0.091, "Zn 3d": 0.014}}, "structure": {"cell": {"a": 12.458, "b": 7.466, "c": 8.74}, "sites": [["Zr", "8g", 0.1561, 0.1557, 0.25], ["Cu", "4a", 0, 0, 0], ["Cu", "8e", 0.3172, 0, 0], ["Zn", "4c", 0, 0.8615, 0.25], ["Zn", "8f", 0, 0.3342, 0.0495], ["Zn", "8g", 0.1052, 0.5401, 0.25], ["Zn", "16h", 0.1664, 0.1799, 0.5867]], "relaxed_in": "r²SCAN", "starting_structure": "a calculated one from the Alexandria database"}, "ground_state": {"method": "r²SCAN", "program": "our DFT code", "energy_above_hull_meV_per_atom": 24, "magnetic_order": "none"}, "notes_on_the_results": {"notes": ["Within 1.5 eV of the Fermi level the density of states, per eV and atom and averaged over about 0.1 eV, is highest (0.50) at −0.75 eV. Within 1.5 eV of the Fermi level it is lowest (0.20) at +0.55 eV.", "The rest of the states lies in shells that aren't named, such as most elements' outer s, or in no orbital, as between the atoms. At the Fermi level it is so large that the named shells are a poor description. Most metals' empty p shells aren't projected on, so their neighbours' counts and shares take in part of that weight."]}, "run_times": {"this_property": ["Our DFT code, r²SCAN single point with density of states (28 atoms, 144 k-points, 800-point k-mesh for the density of states): 3.3 min on 16 vCPUs (Intel Xeon)."]}}